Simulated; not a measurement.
{"series": "Responses to fields and strains: ZrO2 with n Si on cation sites, in a cell of 32 formula units, as a (001) film at +2% strain", "what_changes": "the number n", "about": "These values are gathered from the members' own records, and the series may have further members that aren't given here. A pair of members is compared in the methods that have both. The methods disagree on it if two put it in opposite orders, each by more than any stated margin, and it's otherwise too close to tell if one is within that margin. Signs are counted likewise. A percentage is null where the mean size is within the margin. Agreement between methods doesn't show that they're right.", "quantities": [{"quantity": "the tetragonal phase's static permittivity normal to the film, with its fourfold axis in the film's plane", "methods_and_checks": ["DFT, for one domain at 0 K, from structures that the learned potential PET-MAD proposed. Each functional has its own relaxations. Against measurements, the static permittivity of stress-free cells in r²SCAN+rVV10 had errors of −31 to +145% (8 values) in HfO2 and its alloys and −11 to +27% (6 values) in ZrO2 and its alloys."], "members": [{"member": "n = 0 (Zr32O64)", "note": "In every method the tetragonal cell has distorted with the cell's own period, and only 0% of the Hf and Zr that could have eight bonds keep them. That can halve its permittivity.", "r²SCAN+rVV10": 20.3, "r²SCAN": 20.7, "LDA": 19.7}, {"member": "n = 2 (Zr30Si2O64)", "note": "In every method the tetragonal cell has distorted with the cell's own period, and only 10% of the Hf and Zr that could have eight bonds keep them. That can halve its permittivity.", "r²SCAN+rVV10": 30.5, "LDA": 26.0}], "agreement": {"margin": 0.3, "all methods": {"on_each_member's_sign": {"agree": 2, "disagree": 0}, "on_each_pair's_order": {"agree": 1, "disagree": 0}}, "LDA against r²SCAN+rVV10": {"on_each_member's_sign": {"agree": 2, "disagree": 0}, "on_each_pair's_order": {"agree": 1, "disagree": 0}, "mean_difference": -2.55, "mean_absolute_difference_as_percent_of_the_mean_size": 10.0, "mean_absolute_difference_in_changes_between_members_as_percent_of_their_mean_size": 38.2}}}, {"quantity": "the monoclinic phase's static permittivity normal to the film, with its long axis (when stress-free) in the film's plane and its twofold axis in the film's plane", "methods_and_checks": ["DFT, for one domain at 0 K, from structures that the learned potential PET-MAD proposed. Each functional has its own relaxations. Against measurements, the static permittivity of stress-free cells in r²SCAN+rVV10 had errors of −31 to +145% (8 values) in HfO2 and its alloys and −11 to +27% (6 values) in ZrO2 and its alloys."], "members": [{"member": "n = 0 (Zr32O64)", "r²SCAN+rVV10": 22.2, "r²SCAN": 22.6, "PBEsol": 23.3, "LDA": 22.0}, {"member": "n = 2 (Zr30Si2O64)", "r²SCAN+rVV10": 21.1, "r²SCAN": 21.5, "PBEsol": 21.9, "LDA": 20.7}], "agreement": {"margin": 0.2, "all methods": {"on_each_member's_sign": {"agree": 2, "disagree": 0}, "on_each_pair's_order": {"agree": 1, "disagree": 0}}, "r²SCAN against r²SCAN+rVV10": {"on_each_member's_sign": {"agree": 2, "disagree": 0}, "on_each_pair's_order": {"agree": 1, "disagree": 0}, "mean_difference": 0.4, "mean_absolute_difference_as_percent_of_the_mean_size": 1.8, "mean_absolute_difference_in_changes_between_members_as_percent_of_their_mean_size": 0.0}, "PBEsol against r²SCAN+rVV10": {"on_each_member's_sign": {"agree": 2, "disagree": 0}, "on_each_pair's_order": {"agree": 1, "disagree": 0}, "mean_difference": 0.95, "mean_absolute_difference_as_percent_of_the_mean_size": 4.4, "mean_absolute_difference_in_changes_between_members_as_percent_of_their_mean_size": 27.3}, "LDA against r²SCAN+rVV10": {"on_each_member's_sign": {"agree": 2, "disagree": 0}, "on_each_pair's_order": {"agree": 1, "disagree": 0}, "mean_difference": -0.3, "mean_absolute_difference_as_percent_of_the_mean_size": 1.4, "mean_absolute_difference_in_changes_between_members_as_percent_of_their_mean_size": 18.2}}}]}